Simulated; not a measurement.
{"formula": "Y8PdZn2", "space_group": "C2/m", "property": "plasma frequency and Fermi velocity", "method": {"name": "r²SCAN", "program": "The DFT code and BoltzTraP2 26.3.1", "known_error": "In our tests on 28 metals, its plasma frequencies missed the measured ones by 13% in the median and were mostly too high, most of all in the magnets Fe and FeSn, at 1.7 and 2.6 times the measured."}, "notes": ["BoltzTraP2 interpolated the bands from 736 irreducible k-points. The sums over the Fermi surface are at 300 K, without spin–orbit coupling. The plasma frequency is Drude's, unscreened. All electrons are taken to have one mean free path λ, which isn't calculated. Correlations that make electrons heavier are left out.", "These are the figures of the magnetic order that is given, and can change much with that order."], "structure": {"cell": {"a": 17.789, "b": 5.113, "c": 6.767, "beta": 104.31}, "sites": [["Y", "4i", 0.0892, 0, 0.4447], ["Y", "4i", 0.1622, 0, 0.9708], ["Y", "4i", 0.2976, 0, 0.6731], ["Y", "4i", 0.4703, 0, 0.2173], ["Pd", "2a", 0, 0, 0], ["Zn", "4i", 0.3108, 0, 0.2648]], "relaxed_in": "r²SCAN", "starting_structure": "a calculated one from the Alexandria database"}, "values": {"plasma_frequency_eV": 1.61, "rms_fermi_velocity_1e5_m_per_s": 2.07, "resistivity_times_mean_free_path_1e-16_ohm_m2": 43.1, "lowest_plasma_frequency_eV": 1.19, "highest_plasma_frequency_eV": 1.85, "resistivity_times_mean_free_path_along_best_axis_1e-16_ohm_m2": 34.3, "resistivity_times_mean_free_path_along_worst_axis_1e-16_ohm_m2": 67.7}, "ground_state": {"method": "r²SCAN", "program": "dft", "energy_above_hull_meV_per_atom": 63, "magnetic_order": "antiferromagnetic"}, "notes_on_the_results": {"notes": ["The plasma frequency is 1.85 eV at 27° from [101], 1.71 at 22° from [10−1] and 1.19 along b, with a root mean square of 1.61. On their own k-mesh, these sums have 0.63 states per eV and atom at the Fermi level.", "The resistivity times λ is 34.3 × 10⁻¹⁶ Ω m² at 32° from [101], 39.0 at 18° from [10−1] and 67.7 along b, with a harmonic mean of 43.1.", "The remaining notes are on the crystal's structure and ground state.", "Each spin is spread over several atoms or lies between them. The spin density's absolute value adds up to 1.60 μB per formula unit, and the moments within atomic spheres, without their signs, to 0.55. The state that counts as parallel spins has a net moment of 0.68 μB per formula unit, though part of that state's own spin density is opposed, so that its absolute value adds up to 1.06. DFT often gives a metal weak moments that the real one lacks, so this one's may not be real."]}, "run_times": {"this_property": ["r²SCAN single point with band energies, 8 runs (22 atoms, 160 k-points, spin-polarised): from 1.8 min (bands at 100 k-points) to 8.0 min (bands at 274 k-points) on 16 vCPUs (Intel Xeon), summing to 36 min.", "BoltzTraP2, band interpolation and Boltzmann transport, 4 runs (22 atoms, 28 bands): from 4 s (39 irreducible k-points) to 10 s (736 irreducible k-points) on 4 vCPUs (AMD EPYC), summing to 25 s.", "Together these used 9.5 vCPU-hours."]}}